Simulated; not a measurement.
{"formula": "Y2(CO3)3", "space_group": "I2_13", "property": "point defect", "of": {"defect": "interstitial Li"}, "method": {"name": "r²SCAN supercell at one k-point, searched from several starting structures in PBEsol, corrected for its size, and set against HSE06's band edges", "program": "VASP 6.6.1, with our DFT code for the band edges and the permittivity, and pydefect 0.10.1 for the correction"}, "notes": ["Charges from +1 to −3 were calculated, in a supercell of 112 atoms whose images lie 12.9 Å apart. There, at one mean-value k-point, away from Γ, VASP relaxed eleven defect structures with PBEsol, and then, with r²SCAN, the best at each charge that the defect held. A relaxation stops, often at its first step in the second functional, once it is predicted to gain under 4 meV more in the first or 8 meV in the second, and that gain is counted. One that runs out of steps may have up to 50 meV left. The size correction (after Kumagai and Oba) uses a static permittivity of 7.4.", "Only its likeliest places were calculated, so a lower one may have been missed. Only the nearest neighbours are listed, so longer bonds may be left out. HSE06 often makes so wide a gap too narrow, by a few tenths of an eV or, in the widest, by over 2 eV, so levels may lie further from one edge or both than is given, and one just inside the true gap may be missed. The edges' error also passes into the formation energies of charged states, and of those with a shallow or localised carrier.", "The remaining notes are on the crystal's structure and ground state.", "The gap in r²SCAN is typically 20 to 30% too narrow, by our tests."], "caution": "Some of these results are doubtful; see the notes after them.", "structure": {"cell": {"a": 9.12}, "sites": [["Y", "8a", 0.0281, 0.0281, 0.0281], ["C", "12b", 0.3371, 0, 0.25], ["O", "12b", 0.4778, 0, 0.25], ["O", "24c", 0.0032, 0.3723, 0.2694]], "relaxed_in": "r²SCAN", "starting_structure": "a guess, made by putting other elements into another crystal's structure, and relaxing or resizing it with learned potentials"}, "values": {"host_band_gap_eV": 7.73, "stable_charges": [1, 0], "further_charges_may_be_stable": true, "transition_levels": [{"charges": "+1/0", "above_valence_band_eV": 5.88, "below_conduction_band_eV": 1.85}], "formation_energy_with_fermi_level_at_valence_band_top_eV": {"+1": -3.08, "0": 2.8}, "formation_energy_with_fermi_level_in_mid_gap_eV": 0.78, "growth_for_these_energies": {"favours_the_defect": "most", "chemical_potentials_from_elements_at_0_K_eV": {"Li": -2.57}, "in_equilibrium_with": ["elemental C", "solid Y₂O₂(CO₃) (structure by analogy)", "solid LiY(CO₃)₂ (structure by analogy)"]}, "unpaired_electrons": {"+1": 0, "0": 1}, "capture_of_a_carrier": {"charge_before": 0, "captures": "hole", "zero_phonon_line_eV": 5.88, "relaxation_energy_eV": 2.68, "mean_phonon_energy_meV": 98, "huang_rhys_factor": null, "classical_barrier_to_nonradiative_capture_eV": 0.95, "emission_peak_if_radiative_eV": 3.2, "emission_width_at_300_K_eV": 1.23}}, "ground_state": {"method": "r²SCAN", "program": "our DFT code", "energy_above_hull_meV_per_atom": 0, "magnetic_order": "none"}, "notes_on_the_results": {"notes": ["Aligned by the mean electrostatic potential, HSE06's valence-band top lies 0.86 eV below r²SCAN's, and its conduction-band bottom 0.44 eV above r²SCAN's, whose gap is 6.43 eV with the supercell's settings. Unless it is said below, a deep level stays put while those edges move, so its depth changes by that edge's shift.", "At a charge of +1, it has 4 O at 1.99 to 2.32 Å. At a charge of 0, with one unpaired electron and 54% of the atoms' spin on one C, it has 3 O at 1.95 to 2.00 Å and 1 C at 2.26 Å. At a charge of −1, it has 3 O at 1.98 to 2.04 Å and 1 C at 2.01 Å, and one C atom has moved 0.9 Å towards it. At a charge of −2, with one unpaired electron and 60% of the atoms' spin on one C, it has 3 O at 1.96 to 2.00 Å and 1 C at 2.04 Å, and one C atom has moved 0.9 Å towards it. At a charge of −3, it has 3 O at 1.93 to 2.27 Å and 1 C at 2.14 Å, and one C atom has moved 0.9 Å towards it.", "From its element at 0 K, whatever else that would form, it costs 2.57 eV less.", "At a charge of 0 the defect can capture a hole from the valence-band top, which frees 5.88 eV. The atoms then move, by 4.8 amu^½ Å in mass-weighted distance, and give 2.68 eV to phonons, so the emission peaks at 3.20 eV. Of that relaxation, 0.42 eV is the correction for the cell's size, mostly for the ions' polarisation beyond it. The motion and its forces are only those within the cell. By the forces that set off that motion, the phonons' mean energy is 98 meV, and so the Huang–Rhys factor is 27. That makes the band 1.20 eV wide at half its height in the cold, and 1.23 eV at 300 K. The two states' parabolas cross 0.95 eV up, which is the classical barrier to capture without light. Any error in HSE06's gap passes into these energies. Stiff modes rule the phonons' mean energy, and far softer ones the atoms' motion, so that Huang–Rhys factor can't be trusted. The hole is taken from its band's edge, though by this method it first traps itself in this crystal, by 1.45 eV, which would lower the zero-phonon line by as much. In our tests in GaN, this method's emission peaks were 0.15 to 0.9 eV too low.", "At a charge of −1 or −2 or −3 the defect has more electrons than its kind usually holds. The extra electrons may be trapped on the host's atoms beside it, and no run shows whether they would be lower if trapped far away.", "A charge more negative than 0 would be unusual for this defect, and isn't counted. Whether a charge more negative than 0 is stable isn't known, since that turns on an energy that this method can't give.", "These numbers aren't settled, and are only for information. With the Fermi level at the valence-band top, the formation energy came out at 8.71 eV at a charge of −1, 15.54 eV at −2 and 22.72 eV at −3. Counted from the valence-band top, the runs put the level (0/−1) at 5.91 eV, the level (−1/−2) at 6.83 eV and the level (−2/−3) at 7.18 eV.", "O₂ is taken as no richer than at 1000 K and 1 bar, and all else is at 0 K. With the Fermi level less than 3.08 eV above the valence-band top its energy is below zero, so it would form until it had pushed the Fermi level back."], "on_the_method": {"known_error": "This sort of defect wasn't checked systematically, but donors' levels deeper than 0.1 eV were 0.4 eV from measured ones on average, and anion vacancies' 0.6 eV; formation energies were 0.5 eV off for Schottky and Frenkel pairs, nearly all in halides, and a like calculation of neutral oxygen vacancies was 0.8 eV off."}}, "run_times": {"this_property": ["Our DFT code, r²SCAN single point (28 atoms, 3×3×3 k-mesh): 11 s on 4 vCPUs (AMD EPYC).", "Our DFT code, HSE06 single point with band energies (28 atoms, 3×3×3 k-mesh, bands at 3 k-points): 75 s on 16 vCPUs (AMD EPYC).", "Our DFT code, r²SCAN single point with band energies (28 atoms, 4×4×4 k-mesh, bands at 4 k-points): 17 s on 4 vCPUs (AMD EPYC).", "Our DFT code, r²SCAN DFPT Γ-point phonons, permittivity and Born charges with their ground state (28 atoms, 3×3×3 k-mesh, further k-points of its own for the field's response): 43 s on 16 vCPUs (AMD EPYC).", "pydefect, finite-size charge corrections, 16 runs: 1 to 3 s each on 4 vCPUs, summing to 34 s.", "Its runs, timed or not, include those on the perfect crystal, and any on an element, but not those behind its hull of competing phases."]}}